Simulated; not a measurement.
{"formula": "Ba5Ta2O9Cl2", "space_group": "P6_3/mmc", "property": "dielectric response", "method": {"name": "r²SCAN perturbation theory, at 0 K", "program": "dft"}, "notes": ["The indices and the reflectance, at normal incidence, hold well below the gap and above the vibrations, and the polarisability is by Clausius and Mossotti's relation. A single permittivity is a mean over directions, and the single index and the reflectance follow from the mean electronic permittivity. The principal indices are listed lowest first, and the birefringence is their spread.", "Tensors have x along a and y in the plane of a and b, and a Born tensor is that of the atom at its site's listed position, with a row for each direction of the field. An element's sites are numbered in the structure's order.", "The listed frequencies are harmonic, at Γ and transverse, with each degenerate set given once, and a negative one is imaginary. Stability away from Γ wasn't calculated.", "The values leave out spin–orbit coupling.", "The remaining notes are on the crystal's structure and ground state.", "In a wide-gap oxide of Ti, V, Nb, Ta, Mo or W, the gap in r²SCAN is typically 0 to 15% below the measured edge of absorption, by our tests."], "values": {"static_permittivity": null, "electronic_permittivity": 3.24, "ionic_permittivity": null, "refractive_index": 1.8, "principal_refractive_indices": [1.76, 1.818, 1.818], "birefringence": 0.057, "reflectance_below_the_gap": 0.081, "electronic_polarisability_Å3_per_formula_unit": 39.2, "static_permittivity_tensor": null, "electronic_permittivity_tensor": [[3.3, 0, 0], [0, 3.3, 0], [0, 0, 3.1]], "born_charges_e": [{"site": "Ba1", "mean": 2.52, "tensor": [[2.92, 0, 0], [0, 2.92, 0], [0, 0, 1.72]]}, {"site": "Ba2", "mean": 2.91, "tensor": [[2.56, 0, 0], [0, 2.56, 0], [0, 0, 3.61]]}, {"site": "Ba3", "mean": 2.62, "tensor": [[2.87, 0, 0], [0, 2.87, 0], [0, 0, 2.11]]}, {"site": "Ta", "mean": 4.92, "tensor": [[5.44, 0, 0], [0, 5.44, 0], [0, 0, 3.88]]}, {"site": "O1", "mean": -2.35, "tensor": [[-1.75, 0, 0], [0, -3.14, 0], [0, 0, -2.17]]}, {"site": "O2", "mean": -2.29, "tensor": [[-1.64, 0, 0], [0, -3.46, 1.2], [0, 0.98, -1.76]]}, {"site": "Cl", "mean": -1.32, "tensor": [[-1.03, 0, 0], [0, -1.03, 0], [0, 0, -1.9]]}], "infrared_active_frequencies_cm-1": [59, 82, 91, 103, 104, 108, 143, 173, 176, 290, 304, 345, 436, 556, 644, 803], "permittivity_that_each_adds": null, "other_optical_frequencies_cm-1": [-80, -80, 13, 41, 44, 50, 50, 50, 60, 68, 73, 75, 79, 82, 93, 95, 96, 96, 102, 103, 108, 114, 126, 127, 161, 165, 165, 176, 183, 184, 193, 193, 205, 218, 224, 290, 296, 296, 304, 371, 382, 382, 436, 447, 447, 563, 563, 606, 644, 644, 644, 822, 832, 833], "highest_polar_longitudinal_frequency_cm-1": 823}, "structure": {"cell": {"a": 5.966, "c": 24.959}, "sites": [["Ba", "2c", "1/3", "2/3", 0.25], ["Ba", "4f", "1/3", "2/3", 0.0822], ["Ba", "4f", "1/3", "2/3", 0.6725], ["Ta", "4e", 0, 0, 0.1898], ["O", "6h", 0.852, 0.704, 0.25], ["O", "12k", 0.1628, 0.3256, 0.1557], ["Cl", "4f", "1/3", "2/3", 0.5473]], "relaxed_in": "r²SCAN", "starting_structure": "a measured one from the Crystallography Open Database"}, "ground_state": {"method": "r²SCAN", "program": "dft", "energy_above_hull_meV_per_atom": 0, "magnetic_order": "none"}, "notes_on_the_results": {"notes": ["The static permittivity is too unsure to count as a result. A vibration at Γ is imaginary, at 80i cm⁻¹, so in r²SCAN the crystal would distort, unless zero-point motion or heat holds it. The ions' response holds only at a minimum. Moving the atoms along the vibration at 80i cm⁻¹ would lower the space group to P6_3/m. As calculated, the static permittivity would be 20.5 in the plane of a and b and 7.36 along c, with a mean of 16.1.", "The lowest optical vibration's kinetic energy is 100% O, and the highest one's 98% O.", "By site, the lowest vibration's kinetic energy is 82% O2 and 18% O1.", "The structure's symmetry forbids piezoelectricity."], "on_the_method": {"known_error": "In our tests against measurements, in r²SCAN, electronic permittivities under 5, in transition metals' compounds, were typically 10% off (4 crystals)."}}, "run_times": {"this_property": ["r²SCAN DFPT Γ-point phonons, permittivity and Born charges with their ground state (36 atoms, 16 k-points, further k-points of its own for the field's response): 2.3 min on 16 vCPUs (AMD EPYC)."]}}